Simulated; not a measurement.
{"material": "amorphous Ta₄₆Ti₃₈Ge₁₆ oxide", "nominal_atomic_percent": {"Ge": 4.95, "O": 69.04, "Ta": 14.24, "Ti": 11.76}, "how_its_cells_were_made": "The learned potential PET-MAD-S 1.6 cooled 6 melts of about 99 atoms (starting temperature 3800 to 4500 K) at 84 to 98 K/ps, with its pressure corrected to DFT's, to 45% of their starting temperature, and then to 300 K in a few ps. VASP, in r²SCAN+rVV10 without spin, then relaxed each glass's atoms and volume at 0 K. Springs kept the hot anions from pairing. So fast a quench leaves more disorder than a real glass has, and the composition may really crystallise or unmix.", "cell": "Number 5 of 6. One cell's values scatter about the glass's.", "atoms_in_the_cell": {"Ge": 5, "O": 67, "Ta": 14, "Ti": 11}, "structure": {"method": "A learned potential's quench, last relaxed in r²SCAN+rVV10 by our DFT code.", "cubic_cell_side_angstrom": 10.996, "positions_angstrom": {"Ge": [[1.21, 9.53, 6.76], [2.46, 2.5, 8.52], [2.43, 8.03, 10.18], [7.56, 9.72, 6.45], [8.2, 6.34, 0.57]], "O": [[3.92, 2.38, 5.03], [10.16, 3.32, 10.6], [7.01, 5.08, 0.27], [2.53, 10.27, 7.59], [0.07, 9.09, 3.88], [10.68, 6.74, 5.09], [3.26, 7.41, 8.79], [9.87, 6.1, 0.1], [8.2, 6.86, 4.65], [5.51, 5.82, 2.6], [3.41, 7.88, 3.77], [1.2, 6.83, 10.54], [1.77, 8.28, 5.71], [10.41, 0.39, 9.06], [3.93, 10.54, 4.54], [10.83, 0.74, 0.83], [6.2, 7.43, 9.69], [3.54, 4.32, 2.89], [5.01, 0.71, 6.91], [5.29, 9.68, 9.02], [5.57, 7.11, 4.87], [8.3, 0.67, 1.94], [6.37, 10.02, 5.2], [1.97, 5.86, 3.78], [1.65, 7.99, 2.09], [9.08, 9.36, 5.72], [1.38, 5.07, 6.46], [10.86, 5.35, 8.58], [9.35, 1.95, 4.5], [7.11, 4.6, 6.14], [8.85, 6.38, 7.17], [3.68, 8.23, 0.4], [6.16, 2.95, 2.44], [7.7, 8.0, 0.66], [6.57, 10.28, 0.39], [0.08, 8.77, 7.91], [1.55, 9.52, 10.02], [7.99, 4.02, 3.9], [2.65, 10.53, 1.86], [3.37, 1.22, 9.24], [1.66, 3.52, 9.69], [3.55, 3.59, 7.67], [1.85, 2.36, 1.91], [5.55, 6.21, 7.38], [4.05, 5.07, 5.45], [7.74, 2.72, 7.78], [9.85, 2.03, 6.87], [8.19, 1.37, 10.13], [9.76, 4.43, 5.7], [8.73, 9.18, 9.45], [10.75, 4.3, 3.14], [7.78, 0.02, 7.56], [5.26, 9.14, 2.63], [0.54, 0.8, 3.67], [8.28, 5.79, 2.28], [8.62, 3.08, 1.72], [10.46, 8.86, 0.43], [8.25, 9.18, 3.04], [1.19, 4.93, 1.09], [6.19, 0.61, 3.22], [0.39, 10.91, 6.08], [10.32, 6.96, 2.76], [6.96, 8.28, 7.24], [1.57, 2.22, 6.95], [1.38, 3.06, 4.63], [6.9, 1.96, 5.12], [4.43, 8.79, 6.65]], "Ta": [[7.17, 6.45, 6.28], [5.05, 0.96, 5.03], [9.47, 5.42, 3.82], [1.67, 4.08, 2.69], [2.7, 3.82, 6.0], [10.61, 9.63, 9.56], [5.03, 7.75, 8.22], [4.07, 5.97, 3.84], [6.84, 10.08, 2.21], [7.68, 2.06, 3.18], [0.35, 4.75, 10.28], [8.26, 3.08, 6.0], [0.18, 1.63, 5.38], [9.32, 1.83, 0.51]], "Ti": [[7.06, 8.96, 10.15], [10.59, 5.74, 6.78], [0.13, 7.4, 1.11], [3.38, 8.92, 2.04], [4.81, 8.85, 4.92], [9.43, 8.43, 4.2], [1.23, 0.7, 2.05], [8.76, 1.29, 8.33], [1.21, 7.64, 4.08], [4.1, 10.86, 8.21], [6.75, 4.63, 2.06]]}}, "density": {"method": "The volume that VASP's r²SCAN+rVV10 gave after the learned potential's quench.", "known_error": "It was 4% from the measured density (root mean square) in 45 oxide glasses and dense films.", "g_per_cm3": 5.61}, "thermal_conductivity": {"method": "Calculated by the harmonic theory of Allen and Feldman, in r²SCAN+rVV10 without spin, by our plane-wave PAW DFT code. That relaxed the cell's atoms again at its volume, to 0.003 eV/Å, and found its force constants by perturbation theory, at 500 eV and Γ. They were interpolated to 4×4×4 wavevectors, with the long-ranged forces of the Born charges. A mode's diffusivity sums its couplings to the others by the heat flux, and we gave that sum's delta function a Gaussian's standard deviation of 1.2 meV, which is four spacings of the lower half of the modes. The modes have Bose–Einstein statistics, and the structure is frozen at every temperature. Anharmonicity, the long free paths of sound waves, any electrons' heat and a film's interfaces are left out.", "known_error": "It usually reads low, and it failed its check on films. For about 55 bulk oxide glasses at room temperature, it gave a median 0.8 of the measured value, and 0.65 to 1.1 for eight in ten. About a quarter of those were measured as diffusivities, which we multiplied by our own heat capacities. For 19 oxide and nitride films the median was 0.8 too, but that range was 0.5 to 1.6, and it predicted the changes between one laboratory's films no better than assuming none. In–Zn and In–Ga–Zn oxides read 0.45 to 0.75, and no oxide of Hf or Zr could be checked. Other temperatures are nearly unchecked, and the cold values can be much lower still, as Si₃N₄'s was at 100 K.", "cautions": ["Some of these results are doubtful; see the notes after them."], "at_300_k_w_per_m_k": 0.681, "along_x_y_and_z_at_300_k_w_per_m_k": [0.676, 0.671, 0.696], "by_temperature_w_per_m_k": {"100 K": 0.34, "150 K": 0.465, "200 K": 0.558, "250 K": 0.628, "300 K": 0.681, "400 K": 0.752, "500 K": 0.794, "600 K": 0.82}, "notes_on_the_results": {"cautions": ["In this cell, some interpolated modes away from Γ are imaginary, and are left out."]}}, "dielectric_response": {"method": "Perturbation theory in r²SCAN+rVV10 by our DFT code, on a shifted 2×2×2 mesh, with the ions' part from the harmonic modes at Γ. One soft mode can dominate that part in a cell.", "known_error": "These weren't themselves checked against measurements. In 356 oxide cells both constants were a median 2% above those of a method in VASP, whose static constant erred by about 25% against measured oxides. That one was 1.6 to 1.8 times too high for five of nine films with much La or Zr, and only 0.4 to 0.6 of the four highest measured constants, those of Nb₂O₅, SrTa₂O₆, LaLuO₃ and a bismuth borate.", "electronic_dielectric_constant": 4.17, "static_dielectric_constant": 20.0, "mean_born_charges_e": {"Ge": 3.84, "O": -2.35, "Ta": 6.03, "Ti": 4.89}}, "run_times": ["r²SCAN+rVV10 relaxation, perturbation theory with a field and Allen–Feldman sums in our DFT code (97 atoms): 535 s on 16 vCPUs (AMD EPYC)."]}